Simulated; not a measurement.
{"formula": "In0.896Ga0.104Se", "space_group": "P-6m2", "property": "random alloy", "of": {"alloy": "In1-xGaxSe", "x": 0.104}, "method": {"name": "r²SCAN+rVV10 on a special quasirandom cell of 96 atoms, at 0 K and without the entropy of mixing; the gap is HSE06's without spin–orbit coupling, self-consistent on one k-point, plus what a dense mesh adds in the end members, and with degenerate band edges averaged", "program": "The DFT code, and icet 4.0 for the arrangement", "known_error": "In our tests on 150 semiconductors to which it gave 1 to 4 eV, HSE06 missed the measured gap by 0.3 eV on average, and was up to about 1 eV too narrow in ionic ones; in 15 alloys, mostly of tetrahedral semiconductors, its bowing was 0.2 eV off on average."}, "notes": ["The gap with spin–orbit coupling is HSE06's, less the 0.02 eV that the coupling takes from the end members' gaps in r²SCAN+rVV10, in proportion.", "The distances are means over each shared site's 4 nearest atoms.", "Ga is spread evenly over 2 kinds of site, though real atoms may prefer one.", "The formation energy is relative to fcc In, α-Ga and trigonal Se.", "Our list of phases has no other structure of this formula, so none was compared."], "values": {"band_gap_eV": 1.21, "band_gap_with_spin_orbit_eV": 1.19, "gap_type": "direct", "valence_top_at": "Γ", "conduction_bottom_at": "Γ", "bowing_at_this_x_eV": 0.13, "end_members_gaps_in_this_structure_eV": {"InSe": 1.15, "GaSe": 1.84}, "mixing_energy_meV_per_atom": 4.2, "interaction_parameter_eV_per_shared_site": 0.091, "formation_energy_eV_per_atom": -0.652, "density_g_per_cm3": 5.42, "volume_Å3_per_atom": 28.95, "volume_above_vegards_law_percent": 0.2, "mean_nearest_neighbour_distances_Å": {"In–In": 2.78, "In–Ga": 2.63, "In–Se": 2.64, "Ga–Se": 2.47}}, "structure": {"cell": {"a": 3.99, "c": 16.797}, "sites": [[{"In": 0.896, "Ga": 0.104}, "2g", 0, 0, 0.082], [{"In": 0.896, "Ga": 0.104}, "2h", "1/3", "2/3", 0.4184], ["Se", "2g", 0, 0, 0.3439], ["Se", "2i", "2/3", "1/3", 0.1572]], "relaxed_in": "r²SCAN+rVV10", "starting_structure": "one between the relaxed InSe and GaSe, both begun in the structure of InSe, which is a calculated one from the Materials Project"}, "ground_state": {"method": "r²SCAN+rVV10", "program": "dft", "energy_above_hull_meV_per_atom": 4}, "notes_on_the_results": {"notes": ["The structure is the supercell's average, in InSe's symmetry, and the atoms lie up to 0.18 Å from its sites. A learned potential took the relaxation's first steps, and DFT finished it."]}, "run_times": {"this_property": ["r²SCAN+rVV10 single point, 6 runs (8 atoms): from 9 s (72 k-points, spin-polarised) to 19 s (96 k-points) on 4 vCPUs (AMD EPYC), summing to 84 s.", "r²SCAN+rVV10 relaxation, 7 runs (8 atoms): from 7 s (72 k-points, 2 steps) to 17 s (72 k-points, 7 steps) on 4 vCPUs (AMD EPYC), summing to 88 s.", "r²SCAN+rVV10 relaxation, 3 runs: from 6 s (8 atoms, 300 k-points, 5 steps) to 3.7 min (96 atoms, 2×2×2 k-mesh, 6 steps) on 16 vCPUs (AMD EPYC), summing to 4.0 min.", "r²SCAN+rVV10 single point with band energies, 2 runs: 8 s (8 atoms, 128 k-points, bands at 78 k-points) and 30 s (96 atoms, 1 k-point, bands at 1 k-point) on 16 vCPUs (AMD EPYC).", "r²SCAN+rVV10 single point with band energies, 5 runs (8 atoms): from 7 s (128 k-points, bands at 3 k-points) to 15 s (72 k-points, bands at 56 k-points) on 4 vCPUs (AMD EPYC), summing to 53 s.", "The learned potential PET-MAD, first guess at the structure, which DFT may not use (8 atoms): 18 s on 4 vCPUs (AMD EPYC).", "The learned potential PET-MAD, relaxations of the shaken end members, with the choice of their supercell (96 atoms): 35 s on 4 vCPUs (AMD EPYC).", "HSE06 single point with band energies, 4 runs (8 atoms, bands at 3 k-points): from 22 s (12 k-points) to 40 s (98 k-points) on 16 vCPUs (AMD EPYC), summing to 1.9 min.", "icet and the learned potential PET-MAD, search for a special quasirandom structure, and its relaxation to start DFT from (96 atoms): 29 s on 4 vCPUs (AMD EPYC).", "r²SCAN+rVV10+SOC single point with band energies, 2 runs (8 atoms, 12 k-points, bands at 3 k-points): 22 to 29 s each on 4 vCPUs (AMD EPYC).", "HSE06 single point with unfolded bands (96 atoms, 1 k-point, bands at 1 k-point): 29 min on 32 vCPUs (AMD EPYC).", "Together these used 18 vCPU-hours.", "Its runs, timed or not, include those on its pure end members."]}}